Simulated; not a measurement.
{"material": "amorphous SiO₂/largely crystalline HfO₂ with an oxide layer of 50% Ag and 50% Lu, at 10.9×10¹⁴ cations/cm²", "family": "thinner and thicker dipole layers between amorphous silica and largely crystalline hafnia", "design": {"dopant": "Lu", "codopant": "Ag", "share": 50, "cations": 12}, "added_cations_1e14_per_cm2": {"Ag": 5.44, "Lu": 5.44}, "method": "Learned potentials made this structure. NEP89 quenched the two films, and PET-MAD relaxed them, and then, with every mass set to 25 u, melted the middle of the stack at 5000 K, held it at 3200 K for 4.5 ps, cooled it to 1400 K in 9 ps and then to 100 K, and relaxed it. r²SCAN at 500 eV (PAW, Γ point, dipole correction) then relaxed it for up to 12 steps, towards 0.12 eV/Å. Atoms tagged 0 stayed where the potentials put them, and those tagged 2 moved as one body. The undoped stacks' and crystalline oxides' values were calculated beforehand in the DFT code, with the same PAW files. A threshold shift is the vacuum step of a blank, which is the same stack with a layer of HfO₂, less this stack's. The blank's layer has as many cations as this one. What HSE06 adds to the blank is taken from a blank with eight. No cell was tested for whether bonds still join the silica to the hafnia.", "check_against_measurements": "At this dose the method failed its check. With La, Al and Y, mean shifts from the blank were 0.37 V off, where predicting no shift gives 0.29, though the three came out in the measured order. From the stack with no layer, which wasn't the check's zero, they were 0.20 V off. The measured values were interpolated or scaled from other doses, and the other elements and quantities are unchecked at this one. No measured shift was compared for Ag. No measured shift was compared for Lu.", "limits": "There is no silicon channel, gate metal or fixed charge, and the layer was put at the interface by hand. The potentials have no explicit long-range electrostatics. PET-MAD's energies favour large dipoles more than r²SCAN's do, so it probably exaggerates differences between layers. The slab's free faces can set its gap. The melt's height is fixed by an assumed volume for each oxide, which the added thickness mostly repeats.", "note": "This is one small glass. Its step scatters from glass to glass by 0.6 to 1.2 V, depending on the layer, so only the mean of many is a prediction. A state's shares are as the DFT code divides it among the atoms, and another division would give other shares.", "zero_of_the_shifts": "The blank only adds HfO₂ to HfO₂, which should shift nothing, yet its vacuum step lies 0.41 ± 0.05 V from that of the stack with no layer, for an unknown cause. So the zero of these shifts is unsure by about that much, and those from the blank were mostly more negative than the measured ones.", "threshold_shift_of_all_cells_V": {"mean": -1.001, "standard_error": 0.092, "cells": 122, "mean_from_the_stack_with_no_layer": -0.573}, "r2SCAN": {"vacuum_step_hafnia_less_silica_eV": -0.057, "slab_gap_eV": 2.083, "highest_filled_state_shares": {"Si": 0.0, "O": 0.5, "Hf": 0.02, "Lu": 0.02, "Ag": 0.46}, "lowest_empty_state_shares": {"Si": 0.01, "O": 0.38, "Hf": 0.03, "Lu": 0.03, "Ag": 0.54}, "threshold_shift_V": -1.63, "largest_force_left_eV_per_angstrom": 0.094, "dopants": {"Ag": {"effective_coordination_number": 2.62, "oxygen_bond_angstrom": 2.27, "share_of_its_oxygens_on_Si": 0.31, "share_of_its_oxygens_on_Hf": 0.62}, "Lu": {"effective_coordination_number": 5.35, "oxygen_bond_angstrom": 2.199, "share_of_its_oxygens_on_Si": 0.12, "share_of_its_oxygens_on_Hf": 0.85}}, "Si_O_Si_bridges": 46, "oxygens_on_one_Si": 4, "O_O_bonds": 0}, "structure_from_the_learned_potentials": {"cell_angstrom": [10.5, 10.5, 30.0], "elements": "Si O Si O O O O O O Si O O O O Si Si O Si O Si O O O O Si O Si Si O O Si O O Si Si Si O O O Si O Si O O O Si Si Si Si O O O O O O O O O O O Si Si O O Si O O Si O O O O Hf O O O O O O O O O O O Hf Hf Hf O Hf O O O O O Hf Hf O O Hf O Hf O O O Hf O O O O Hf Hf O O Hf O O O O Hf Hf O O Hf Hf O O Hf O O Hf O O O Hf Hf O O O Hf O Hf O Hf O Lu O O O O Ag O O O Ag O Lu Lu Ag Lu Ag O Lu Ag O O O Ag Lu", "tags": "111010101100101011100001100001100000100110101101111001101110001000011100111121222112111212221112212122221211222122212111211211122111122112212222111111111111111111111111", "positions_angstrom": [[5.519, 9.515, 11.478], [10.357, 0.678, 10.179], [2.709, 8.88, 11.518], [9.895, 1.526, 6.211], [6.139, 2.777, 12.229], [2.95, 8.216, 5.489], [5.551, 8.577, 10.12], [3.954, 6.67, 8.914], [8.262, 1.364, 11.934], [8.189, 10.474, 12.802], [7.539, 0.433, 5.442], [5.524, 9.154, 5.414], [1.519, 5.066, 12.211], [8.316, 4.594, 7.854], [9.629, 9.772, 10.55], [4.426, 3.384, 8.737], [3.583, 1.857, 12.485], [7.264, 4.359, 9.065], [1.786, 2.173, 10.623], [0.412, 2.685, 6.754], [1.203, 8.597, 7.4], [1.874, 0.763, 8.378], [1.94, 2.366, 6.338], [7.528, 5.52, 10.209], [8.412, 5.623, 11.602], [10.326, 4.081, 6.189], [7.068, 9.426, 5.884], [8.041, 10.284, 8.484], [0.317, 2.795, 8.383], [7.72, 6.271, 12.872], [2.075, 1.377, 12.036], [9.375, 7.399, 7.434], [2.1, 6.208, 6.983], [9.219, 7.242, 5.817], [4.06, 9.236, 6.144], [2.875, 1.327, 7.188], [7.258, 0.606, 16.755], [3.12, 4.274, 8.408], [8.546, 5.795, 5.492], [7.629, 2.765, 11.539], [6.778, 9.608, 12.518], [1.636, 7.568, 6.21], [1.789, 7.578, 11.856], [5.764, 4.244, 8.384], [7.487, 2.988, 9.942], [4.863, 2.039, 11.514], [8.265, 1.59, 6.32], [4.265, 8.246, 9.148], [1.05, 6.224, 11.187], [4.476, 2.988, 10.284], [8.034, 9.936, 10.043], [0.289, 7.352, 5.284], [3.415, 0.221, 6.145], [9.911, 6.178, 11.275], [2.994, 8.877, 9.932], [9.588, 9.929, 8.148], [8.66, 3.967, 12.046], [5.263, 0.552, 10.988], [9.408, 9.575, 12.138], [7.849, 1.303, 7.898], [10.303, 8.498, 8.198], [2.657, 5.803, 8.458], [1.521, 6.032, 9.629], [7.112, 9.356, 7.516], [8.732, 4.411, 6.311], [4.313, 8.902, 7.695], [8.168, 8.371, 5.283], [0.91, 1.614, 9.374], [1.981, 10.258, 11.889], [10.372, 8.46, 9.855], [4.19, 2.051, 7.834], [7.878, 3.098, 5.818], [3.918, 9.682, 18.853], [9.163, 5.382, 18.69], [0.864, 6.004, 21.021], [2.662, 9.105, 17.258], [0.723, 4.249, 24.716], [4.058, 1.686, 15.628], [4.225, 4.249, 24.716], [0.724, 9.498, 24.717], [9.476, 1.84, 22.707], [4.13, 0.437, 21.021], [10.198, 3.306, 20.33], [7.724, 9.497, 24.716], [5.584, 1.746, 16.868], [0.213, 4.064, 16.641], [6.165, 6.874, 20.383], [4.226, 9.497, 24.716], [2.626, 7.268, 20.604], [5.975, 9.815, 22.897], [5.973, 1.842, 22.707], [9.476, 9.814, 22.896], [5.886, 5.537, 18.989], [0.022, 6.026, 16.392], [9.634, 5.128, 20.559], [2.474, 8.347, 24.287], [4.221, 7.057, 24.654], [9.525, 3.253, 14.969], [9.476, 3.098, 24.289], [4.092, 2.953, 20.422], [4.225, 5.682, 23.186], [7.727, 4.248, 24.717], [7.727, 7.056, 24.657], [4.226, 1.808, 24.664], [8.866, 1.558, 15.948], [2.474, 4.567, 22.898], [2.152, 9.013, 19.858], [4.184, 8.924, 12.282], [9.476, 4.562, 22.894], [5.975, 3.097, 24.29], [9.476, 8.347, 24.288], [0.071, 0.661, 16.495], [0.725, 7.056, 24.661], [4.226, 0.435, 23.191], [2.469, 7.093, 22.703], [7.568, 7.848, 19.16], [0.726, 1.807, 24.662], [9.261, 2.956, 17.496], [5.903, 1.8, 20.548], [9.016, 7.031, 17.495], [2.477, 1.845, 22.709], [4.216, 5.885, 21.053], [9.22, 1.558, 20.377], [2.475, 3.099, 24.291], [9.092, 0.168, 18.915], [8.158, 8.628, 16.614], [2.566, 1.586, 20.563], [5.976, 4.565, 22.899], [5.976, 7.09, 22.705], [7.292, 9.599, 18.101], [7.748, 5.71, 21.11], [4.624, 8.239, 20.11], [7.544, 0.628, 21.112], [7.726, 0.432, 23.189], [0.724, 5.684, 23.187], [0.656, 0.801, 20.886], [3.443, 6.056, 15.842], [7.725, 1.806, 24.659], [0.726, 0.435, 23.19], [4.924, 3.475, 17.628], [7.727, 5.682, 23.187], [9.478, 7.09, 22.705], [5.975, 8.348, 24.287], [2.476, 9.819, 22.9], [1.9, 7.112, 17.096], [7.574, 5.883, 16.577], [5.576, 0.733, 18.813], [6.941, 2.962, 16.046], [8.413, 0.346, 14.312], [5.527, 6.577, 16.261], [2.681, 6.356, 18.848], [1.502, 3.892, 15.016], [0.152, 8.088, 18.01], [1.919, 1.055, 15.463], [5.396, 9.054, 17.523], [0.707, 10.103, 18.314], [0.25, 3.646, 13.324], [4.165, 9.716, 15.632], [7.365, 4.185, 17.915], [2.695, 6.007, 13.841], [1.997, 3.976, 17.62], [3.95, 4.659, 19.175], [7.286, 4.672, 14.526], [1.009, 1.771, 13.136], [7.4, 2.828, 19.751], [2.618, 0.884, 18.732], [7.766, 7.783, 14.546], [3.344, 3.854, 16.029]]}, "structure_after_r2SCAN": {"cell_angstrom": [10.5, 10.5, 30.0], "elements": "Si O Si O O O O O O Si O O O O Si Si O Si O Si O O O O Si O Si Si O O Si O O Si Si Si O O O Si O Si O O O Si Si Si Si O O O O O O O O O O O Si Si O O Si O O Si O O O O Hf O O O O O O O O O O O Hf Hf Hf O Hf O O O O O Hf Hf O O Hf O Hf O O O Hf O O O O Hf Hf O O Hf O O O O Hf Hf O O Hf Hf O O Hf O O Hf O O O Hf Hf O O O Hf O Hf O Hf O Lu O O O O Ag O O O Ag O Lu Lu Ag Lu Ag O Lu Ag O O O Ag Lu", "tags": "111010101100101011100001100001100000100110101101111001101110001000011100111121222112111212221112212122221211222122212111211211122111122112212222111111111111111111111111", "positions_angstrom": [[5.47, 9.523, 11.45], [10.338, 0.69, 10.165], [2.664, 8.866, 11.496], [9.895, 1.526, 6.211], [6.091, 2.766, 12.224], [2.95, 8.216, 5.489], [5.532, 8.586, 10.095], [3.954, 6.67, 8.914], [8.255, 1.407, 11.964], [8.138, 10.477, 12.787], [7.539, 0.433, 5.442], [5.524, 9.154, 5.414], [1.348, 5.026, 12.177], [8.316, 4.594, 7.854], [9.621, 9.785, 10.558], [4.426, 3.384, 8.737], [3.547, 1.847, 12.48], [7.254, 4.366, 9.06], [1.782, 2.164, 10.621], [0.412, 2.685, 6.754], [1.203, 8.597, 7.4], [1.874, 0.763, 8.378], [1.94, 2.366, 6.338], [7.465, 5.552, 10.163], [8.338, 5.694, 11.557], [10.326, 4.081, 6.189], [7.068, 9.426, 5.884], [8.041, 10.284, 8.484], [0.317, 2.795, 8.383], [7.622, 6.383, 12.776], [2.035, 1.369, 12.047], [9.375, 7.399, 7.434], [2.1, 6.208, 6.983], [9.219, 7.242, 5.817], [4.06, 9.236, 6.144], [2.875, 1.327, 7.188], [6.814, 0.458, 16.647], [3.12, 4.274, 8.408], [8.546, 5.795, 5.492], [7.58, 2.787, 11.542], [6.741, 9.623, 12.448], [1.636, 7.568, 6.21], [1.743, 7.556, 11.819], [5.764, 4.244, 8.384], [7.477, 2.997, 9.939], [4.816, 2.031, 11.504], [8.265, 1.59, 6.32], [4.244, 8.246, 9.146], [0.972, 6.21, 11.153], [4.458, 3.002, 10.284], [8.029, 9.944, 10.038], [0.289, 7.352, 5.284], [3.415, 0.221, 6.145], [9.832, 6.228, 11.186], [2.959, 8.868, 9.908], [9.588, 9.929, 8.148], [8.548, 4.04, 12.038], [5.203, 0.555, 10.944], [9.385, 9.606, 12.14], [7.849, 1.303, 7.898], [10.303, 8.498, 8.198], [2.657, 5.803, 8.458], [1.497, 6.026, 9.604], [7.112, 9.356, 7.516], [8.732, 4.411, 6.311], [4.313, 8.902, 7.695], [8.168, 8.371, 5.283], [0.91, 1.614, 9.376], [1.944, 10.248, 11.866], [10.369, 8.478, 9.852], [4.19, 2.051, 7.834], [7.878, 3.098, 5.818], [3.414, 9.586, 18.858], [8.577, 5.329, 18.732], [0.305, 5.9, 20.981], [2.197, 9.026, 17.239], [0.155, 4.115, 24.673], [3.67, 1.648, 15.561], [3.656, 4.115, 24.673], [0.156, 9.364, 24.673], [8.908, 1.706, 22.664], [3.594, 0.344, 20.965], [9.653, 3.21, 20.328], [7.156, 9.363, 24.672], [5.175, 1.635, 16.813], [-0.137, 3.942, 16.599], [5.636, 6.779, 20.337], [3.658, 9.363, 24.673], [2.092, 7.14, 20.572], [5.407, 9.681, 22.853], [5.405, 1.708, 22.664], [8.908, 9.68, 22.852], [5.356, 5.49, 18.906], [-0.418, 5.889, 16.455], [9.07, 5.027, 20.572], [1.906, 8.213, 24.244], [3.653, 6.923, 24.611], [9.237, 3.112, 14.914], [8.907, 2.964, 24.246], [3.571, 2.857, 20.366], [3.657, 5.548, 23.143], [7.159, 4.114, 24.674], [7.159, 6.922, 24.614], [3.658, 1.674, 24.62], [8.464, 1.494, 15.987], [1.906, 4.432, 22.855], [1.634, 8.895, 19.828], [4.143, 8.914, 12.247], [8.907, 4.428, 22.851], [5.407, 2.963, 24.247], [8.907, 8.212, 24.244], [-0.32, 0.641, 16.578], [0.157, 6.922, 24.617], [3.658, 0.301, 23.148], [1.901, 6.959, 22.66], [7.057, 7.782, 19.166], [0.157, 1.673, 24.619], [8.849, 2.94, 17.47], [5.378, 1.697, 20.504], [8.554, 6.931, 17.516], [1.908, 1.711, 22.665], [3.663, 5.749, 20.999], [8.679, 1.463, 20.364], [1.907, 2.965, 24.248], [8.553, 0.104, 18.868], [7.661, 8.492, 16.598], [2.042, 1.522, 20.526], [5.408, 4.431, 22.855], [5.408, 6.956, 22.661], [6.806, 9.505, 18.065], [7.164, 5.584, 21.083], [4.082, 8.127, 20.11], [6.991, 0.516, 21.066], [7.158, 0.298, 23.146], [0.156, 5.55, 23.144], [0.11, 0.681, 20.793], [3.056, 6.018, 15.88], [7.157, 1.672, 24.615], [0.158, 0.301, 23.147], [4.541, 3.38, 17.581], [7.159, 5.548, 23.144], [8.91, 6.956, 22.662], [5.407, 8.213, 24.243], [1.908, 9.684, 22.856], [1.43, 7.051, 17.062], [7.148, 5.781, 16.528], [5.099, 0.64, 18.753], [6.579, 2.84, 16.032], [8.263, 0.279, 14.315], [5.132, 6.542, 16.261], [2.128, 6.238, 18.814], [1.172, 3.967, 14.974], [-0.336, 8.03, 17.954], [1.615, 0.934, 15.741], [4.903, 8.947, 17.532], [0.192, 10.02, 18.419], [0.039, 3.564, 13.296], [3.743, 9.484, 15.609], [6.87, 4.101, 17.883], [2.48, 6.026, 13.831], [1.664, 3.83, 17.57], [3.435, 4.553, 19.094], [7.188, 4.674, 14.526], [0.949, 1.756, 13.117], [6.873, 2.732, 19.711], [2.105, 0.781, 18.723], [7.501, 7.717, 14.531], [3.007, 3.799, 15.957]]}, "run_times": ["melt and quench of 2 cells with the learned potential PET-MAD, 64 runs (168 atoms): 2,308 to 5,326 s each on 4 vCPUs (AMD EPYC, Intel Xeon).", "r²SCAN relaxation, 125 runs (168 atoms): 147 to 1,434 s each on 16 vCPUs (AMD EPYC, Intel Xeon).", "HSE06 single point, 4 runs (168 atoms): 546 to 1,213 s each on 16 vCPUs (AMD EPYC, Intel Xeon)."]}